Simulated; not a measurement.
{"material": "amorphous Be₀.₉Ti₀.₁O₁.₁ on monolayer WSe₂", "family": "amorphous insulators on monolayer channels", "design": {"channel": "WSe2", "host": "Be", "guest": "Ti", "share": 0.1, "nitrogen": 0}, "what": "one periodic stack of amorphous Be₀.₉Ti₀.₁O₁.₁ and monolayer WSe₂, with two interfaces", "formula": "Be72Ti8W12H8O92Se24", "method": "A stack is periodic, with one perfect trigonal prismatic sheet of 12 formula units between the two faces of a film of the insulator. The film was melted and quenched alone by the learned potential PET-MAD, with every mass set to 25 u, and four hydrogens on each face, which extra anions balance (two H₂O in an oxide). Restraints kept it within 21 Å, the anions apart, and each hydrogen on an anion near its face. That potential, with D3's dispersion, laid the sheet on the film and set the stack's height. Then r²SCAN+rVV10 relaxed its atoms for up to about eight steps at Γ, and r²SCAN at one other k-point lined up the sheet and the film's middle by the potentials at their atoms. The insulator's edges are medians over 6 cells of the glass alone, which PET-MAD quenched and r²SCAN relaxed. They are from PBE0 with 1/ε∞ of exact exchange, in one snapshot of PET-MAD's zero-point and 300 K vibrations. The sheet is cut from the 2H crystal, as r²SCAN+rVV10 relaxes that. Its edges are the free sheet's in HSE06, each moved as spin–orbit coupling moves r²SCAN's. The code is our DFT code, but for the crystal, the spin–orbit shifts and the glass's ε∞, which are VASP's.", "check_against_measurements": {"summary": "This method failed its check, against 20 barriers for holes by photoemission on MoS₂ and WS₂ of one or more layers. A change of insulator was 1.31 eV off (root mean square), where 0.5 was allowed and predicting no change gives 1.28. The values were 1.0 eV off, and the worst, one each of TiO₂ and ZnO, 2.5 eV. Three changes of channel on silica were 0.95 eV off, against 0.57. Six conduction edges by internal photoemission were from 0.4 eV too low to 1.4 eV too high. These figures are from before hydrogen was tethered to the anions in the melt. The channel's gap, which the barrier for electrons subtracts, is unchecked, as are the density, the permittivity and the bonds.", "properties": {}}, "caveats": ["The barriers rest on the dipoles of the film's faces, which the potential and the assumed amount of hydrogen set, and the standard errors leave that out. The potential feels no long-range field, and nothing keeps a film unpolarised. So a stack's barriers are for the film's middle, between faces whose own can differ by 2 eV. An insulator that is grown on a sheet may meet it quite differently, and its screening of the sheet's gap isn't included.", "A stack has a gap if r²SCAN gives it over 0.3 eV at its one k-point. The others are averaged in, and the mean is unsound if they are the majority.", "By our own rule, a cell is partly crystallised if its cations' strongest Bragg peak is over half a perfect crystal's. Glassy ones have 0.15 to 0.4 of it, and some lie between.", "The hybrid's gaps of these glasses can miss those of real films by about 2 eV either way. Silica's is 9.9 eV against a measured 8.9 (Afanas'ev and Stesmans, 2000).", "The quick quench leaves defects in some films, such as molecules of water, or silicon with under four anions."], "this_stack": {"electron_barrier_ev": 1.63, "hole_barrier_ev": 3.287, "r2scan_gap_at_one_k_point_ev": 2.067}, "mean_of_all_stacks": {"electron_barrier_ev": 1.904, "hole_barrier_ev": 3.011, "percent_with_a_gap": 100.0}, "partly_crystallised": false, "strongest_bragg_peak_of_the_cations": 0.147, "closest_pair_across_without_hydrogen": {"atoms": "Se–O", "angstrom": 3.01}, "hydrogens_on_no_anion": 0, "oxygens_with_two_or_more_hydrogens": 0, "quench_ps": 14.7, "structure_from_learned_potential": {"lattice_angstrom": [[11.424, 0.0, 0.0], [-5.712, 9.894, 0.0], [0.0, 0.0, 25.178]], "sites_fractional": [["W", 0.1794, 0.6661, 0.0486], ["Se", 0.848, 0.334, 0.9817], ["Se", 0.8471, 0.3359, 0.1142], ["W", 0.3489, 0.0028, 0.0478], ["Se", 0.0146, 0.6679, 0.9814], ["Se", 0.0113, 0.668, 0.1124], ["W", 0.1819, 0.1696, 0.0476], ["Se", 0.8472, 0.8359, 0.9812], ["Se", 0.8487, 0.8365, 0.1132], ["W", 0.3479, 0.5019, 0.0487], ["Se", 0.0144, 0.1692, 0.9817], ["Se", 0.015, 0.1681, 0.1142], ["W", 0.5164, 0.8352, 0.0492], ["Se", 0.1811, 0.5011, 0.9824], ["Se", 0.1804, 0.5011, 0.1149], ["W", 0.5149, 0.3361, 0.048], ["Se", 0.1823, 0.003, 0.9812], ["Se", 0.1825, 0.0027, 0.1123], ["W", 0.681, 0.6686, 0.0478], ["Se", 0.3484, 0.3366, 0.9818], ["Se", 0.3482, 0.3349, 0.1146], ["W", 0.8477, 0.0027, 0.0478], ["Se", 0.5142, 0.6687, 0.9822], ["Se", 0.5155, 0.6681, 0.1149], ["W", 0.6814, 0.1687, 0.0481], ["Se", 0.3482, 0.8314, 0.9844], ["Se", 0.347, 0.8353, 0.1143], ["W", 0.8458, 0.5006, 0.0471], ["Se", 0.5157, 0.1693, 0.9818], ["Se", 0.5145, 0.1693, 0.1141], ["W", 0.0145, 0.8363, 0.0469], ["Se", 0.6802, 0.502, 0.9812], ["Se", 0.6813, 0.5024, 0.114], ["W", 0.0142, 0.335, 0.0484], ["Se", 0.6804, 0.0014, 0.982], ["Se", 0.6824, 0.0033, 0.1147], ["O", 0.1399, 0.74, 0.8267], ["Be", 0.2121, 0.7872, 0.2752], ["O", 0.075, 0.5059, 0.3844], ["Be", 0.1202, 0.216, 0.5022], ["Be", 0.6593, 0.5791, 0.4301], ["Be", 0.3026, 0.8876, 0.6573], ["O", 0.4303, 0.1244, 0.4496], ["O", 0.5919, 0.0, 0.8387], ["Ti", 0.0017, 0.661, 0.6473], ["Be", 0.0623, 0.0484, 0.2544], ["O", 0.3981, 0.8619, 0.2696], ["Ti", 0.8719, 0.9524, 0.3379], ["Be", 0.3676, 0.7668, 0.4427], ["O", 0.6334, 0.6262, 0.2784], ["Be", 0.4914, 0.0505, 0.85], ["O", 0.3914, 0.3399, 0.4445], ["O", 0.6506, 0.8046, 0.8296], ["O", 0.875, 0.7371, 0.2357], ["O", 0.42, 0.2276, 0.5511], ["Be", 0.3337, 0.2954, 0.5692], ["O", 0.3154, 0.4403, 0.6983], ["O", 0.9548, 0.9946, 0.5763], ["Be", 0.0881, 0.6247, 0.7802], ["O", 0.5828, 0.3821, 0.2507], ["O", 0.7408, 0.9885, 0.5665], ["Be", 0.8506, 0.9994, 0.7237], ["O", 0.8779, 0.0475, 0.7827], ["O", 0.3887, 0.7517, 0.8426], ["Be", 0.586, 0.65, 0.8139], ["O", 0.3894, 0.2245, 0.3551], ["Be", 0.5473, 0.8509, 0.8411], ["O", 0.6313, 0.697, 0.4476], ["O", 0.7895, 0.3906, 0.3876], ["Be", 0.1697, 0.8348, 0.4286], ["O", 0.8022, 0.5409, 0.3099], ["Be", 0.3676, 0.0988, 0.6667], ["O", 0.507, 0.8495, 0.414], ["Be", 0.4281, 0.5677, 0.5701], ["O", 0.7695, 0.9389, 0.45], ["Be", 0.7595, 0.8152, 0.4743], ["Be", 0.1184, 0.8659, 0.5951], ["Be", 0.3684, 0.0936, 0.3879], ["O", 0.1939, 0.1414, 0.2827], ["O", 0.3501, 0.9569, 0.877], ["O", 0.6735, 0.2537, 0.2838], ["O", 0.5204, 0.7027, 0.6849], ["Be", 0.2277, 0.6654, 0.7117], ["Be", 0.8247, 0.9832, 0.6179], ["O", 0.1867, 0.2304, 0.5585], ["O", 0.861, 0.542, 0.6882], ["O", 0.9186, 0.1127, 0.3726], ["Ti", 0.1852, 0.889, 0.7575], ["O", 0.5602, 0.6863, 0.5514], ["Ti", 0.4364, 0.4059, 0.6661], ["Be", 0.0089, 0.3281, 0.487], ["Be", 0.36, 0.7253, 0.3022], ["Be", 0.3102, 0.8307, 0.8378], ["O", 0.0596, 0.3211, 0.6306], ["Be", 0.4628, 0.7823, 0.6599], ["Be", 0.221, 0.5162, 0.5005], ["O", 0.6575, 0.5705, 0.813], ["O", 0.82, 0.6379, 0.42], ["Be", 0.6244, 0.8152, 0.4128], ["O", 0.9694, 0.8706, 0.357], ["Be", 0.9434, 0.2516, 0.676], ["O", 0.7762, 0.3856, 0.8578], ["Be", 0.7069, 0.4043, 0.285], ["Be", 0.1138, 0.9829, 0.4488], ["Be", 0.7341, 0.2771, 0.4324], ["O", 0.4363, 0.6549, 0.3153], ["O", 0.5694, 0.5201, 0.7114], ["O", 0.1811, 0.7891, 0.6232], ["Be", 0.7727, 0.6363, 0.2777], ["O", 0.2973, 0.8492, 0.4548], ["O", 0.8874, 0.5702, 0.5089], ["Be", 0.5314, 0.2289, 0.26], ["O", 0.8424, 0.0757, 0.6737], ["Be", 0.9553, 0.7545, 0.3996], ["O", 0.2171, 0.9151, 0.3009], ["O", 0.8036, 0.2645, 0.6786], ["O", 0.1081, 0.7132, 0.7246], ["O", 0.9487, 0.1727, 0.5026], ["O", 0.6026, 0.4729, 0.384], ["O", 0.9023, 0.3095, 0.4437], ["O", 0.5985, 0.0353, 0.7302], ["O", 0.3639, 0.811, 0.6948], ["Ti", 0.4937, 0.2842, 0.4862], ["Be", 0.5898, 0.7067, 0.3136], ["O", 0.765, 0.8466, 0.7305], ["Be", 0.1122, 0.6354, 0.3552], ["O", 0.2852, 0.5461, 0.5591], ["Be", 0.6781, 0.7709, 0.6814], ["O", 0.0418, 0.3277, 0.7263], ["O", 0.6742, 0.3841, 0.7592], ["O", 0.0835, 0.9464, 0.7893], ["Be", 0.9306, 0.4148, 0.3995], ["O", 0.2838, 0.6136, 0.4523], ["O", 0.1698, 0.3606, 0.4715], ["O", 0.4485, 0.0244, 0.358], ["O", 0.6883, 0.8274, 0.3501], ["Be", 0.9093, 0.194, 0.7965], ["Be", 0.5389, 0.9941, 0.3941], ["Be", 0.4584, 0.5786, 0.7257], ["O", 0.1057, 0.963, 0.2204], ["O", 0.252, 0.9776, 0.697], ["Be", 0.2806, 0.3739, 0.4313], ["O", 0.3505, 0.9171, 0.7815], ["O", 0.384, 0.4067, 0.2934], ["O", 0.0079, 0.326, 0.8285], ["O", 0.9608, 0.7731, 0.6087], ["Be", 0.64, 0.5025, 0.7616], ["Ti", 0.1263, 0.4805, 0.5996], ["O", 0.4258, 0.4395, 0.5943], ["O", 0.0337, 0.8238, 0.4595], ["O", 0.1858, 0.5596, 0.6659], ["Be", 0.3871, 0.993, 0.3016], ["O", 0.2781, 0.4442, 0.3797], ["O", 0.625, 0.5002, 0.495], ["Be", 0.8638, 0.8273, 0.5824], ["Be", 0.4511, 0.9268, 0.737], ["Be", 0.2066, 0.5152, 0.4057], ["Be", 0.1667, 0.4111, 0.6884], ["O", 0.1104, 0.7354, 0.2268], ["Be", 0.886, 0.359, 0.8255], ["O", 0.5456, 0.1763, 0.8176], ["O", 0.9884, 0.5346, 0.5987], ["O", 0.2, 0.0003, 0.5705], ["O", 0.6786, 0.1168, 0.4158], ["Be", 0.1147, 0.0684, 0.5518], ["Be", 0.7562, 0.5049, 0.3728], ["Be", 0.6388, 0.1104, 0.7913], ["Be", 0.899, 0.7027, 0.4843], ["Be", 0.3905, 0.9879, 0.4797], ["Be", 0.6375, 0.6391, 0.5148], ["Be", 0.6516, 0.3202, 0.8168], ["Be", 0.76, 0.8898, 0.7896], ["O", 0.4166, 0.0262, 0.6286], ["Ti", 0.8198, 0.3941, 0.7277], ["Ti", 0.8376, 0.1169, 0.4329], ["O", 0.4351, 0.0012, 0.5362], ["O", 0.5093, 0.855, 0.6077], ["Be", 0.4631, 0.3521, 0.3879], ["O", 0.0576, 0.4605, 0.5222], ["O", 0.4446, 0.5957, 0.7857], ["O", 0.6743, 0.3153, 0.4825], ["Be", 0.3578, 0.4996, 0.3283], ["O", 0.4032, 0.0974, 0.2552], ["O", 0.8087, 0.758, 0.5195], ["Be", 0.8786, 0.0515, 0.5408], ["O", 0.9569, 0.4842, 0.7803], ["Be", 0.1275, 0.8956, 0.3511], ["Be", 0.3434, 0.6348, 0.803], ["Be", 0.0729, 0.4172, 0.7774], ["Be", 0.7217, 0.1118, 0.693], ["Be", 0.3601, 0.066, 0.5677], ["O", 0.2053, 0.5828, 0.7708], ["O", 0.791, 0.2311, 0.7859], ["Be", 0.4753, 0.9602, 0.5869], ["Be", 0.9717, 0.5254, 0.5373], ["Be", 0.0301, 0.8131, 0.2253], ["Be", 0.7413, 0.4669, 0.496], ["Be", 0.5271, 0.4717, 0.2709], ["O", 0.3966, 0.2386, 0.6694], ["Be", 0.2419, 0.0402, 0.2593], ["O", 0.2075, 0.9871, 0.4011], ["O", 0.913, 0.9941, 0.2708], ["O", 0.0822, 0.7419, 0.3776], ["O", 0.7472, 0.8211, 0.6254], ["O", 0.108, 0.0801, 0.4846], ["Be", 0.3144, 0.2537, 0.3104], ["O", 0.2106, 0.6738, 0.3096], ["Be", 0.6256, 0.8334, 0.5805], ["H", 0.6807, 0.2116, 0.3157], ["H", 0.4497, 0.8938, 0.2374], ["H", 0.8468, 0.8027, 0.2289], ["H", 0.0649, 0.6396, 0.2217], ["H", 0.3497, 0.9392, 0.9143], ["H", 0.0356, 0.9963, 0.7908], ["H", 0.0805, 0.7473, 0.8518], ["H", 0.8011, 0.478, 0.865]]}, "structure_after_r2scan": {"lattice_angstrom": [[11.424, 0.0, 0.0], [-5.712, 9.894, 0.0], [0.0, 0.0, 25.178]], "sites_fractional": [["W", 0.2043, 0.6188, 0.0459], ["Se", 0.8711, 0.2858, 0.979], ["Se", 0.8712, 0.2871, 0.1123], ["W", 0.3716, 0.9538, 0.0457], ["Se", 0.0376, 0.6199, 0.9794], ["Se", 0.0359, 0.6172, 0.1109], ["W", 0.2045, 0.1208, 0.0466], ["Se", 0.8711, 0.787, 0.9797], ["Se", 0.8719, 0.7879, 0.112], ["W", 0.3712, 0.4536, 0.0465], ["Se", 0.0383, 0.1206, 0.9797], ["Se", 0.0378, 0.1212, 0.1126], ["W", 0.5392, 0.7869, 0.0466], ["Se", 0.205, 0.4531, 0.9794], ["Se", 0.2042, 0.4532, 0.1126], ["W", 0.5379, 0.2878, 0.0466], ["Se", 0.2025, 0.9543, 0.9804], ["Se", 0.2066, 0.954, 0.112], ["W", 0.7047, 0.6203, 0.0463], ["Se", 0.3711, 0.287, 0.9801], ["Se", 0.3711, 0.287, 0.1133], ["W", 0.8716, 0.9543, 0.0461], ["Se", 0.5382, 0.6201, 0.9799], ["Se", 0.5383, 0.62, 0.113], ["W", 0.7055, 0.1203, 0.0461], ["Se", 0.3721, 0.7848, 0.9806], ["Se", 0.371, 0.7867, 0.1124], ["W", 0.8693, 0.4516, 0.0452], ["Se", 0.5401, 0.1226, 0.9803], ["Se", 0.5382, 0.1201, 0.1125], ["W", 0.038, 0.7871, 0.0461], ["Se", 0.7028, 0.4539, 0.9797], ["Se", 0.7053, 0.4537, 0.1127], ["W", 0.0379, 0.2872, 0.0458], ["Se", 0.7048, 0.9534, 0.9797], ["Se", 0.7053, 0.954, 0.1128], ["O", 0.1384, 0.7469, 0.8277], ["Be", 0.2031, 0.8004, 0.272], ["O", 0.072, 0.521, 0.384], ["Be", 0.1169, 0.2266, 0.5037], ["Be", 0.6539, 0.5904, 0.43], ["Be", 0.296, 0.8933, 0.6588], ["O", 0.4257, 0.1338, 0.4495], ["O", 0.5964, 0.0068, 0.841], ["Ti", 0.9961, 0.667, 0.6487], ["Be", 0.0576, 0.0669, 0.2538], ["O", 0.3907, 0.8751, 0.2674], ["Ti", 0.8674, 0.9677, 0.3384], ["Be", 0.3623, 0.7784, 0.4432], ["O", 0.6289, 0.6415, 0.2803], ["Be", 0.4992, 0.0588, 0.8567], ["O", 0.3852, 0.3497, 0.4447], ["O", 0.6489, 0.807, 0.829], ["O", 0.8734, 0.7599, 0.2399], ["O", 0.4155, 0.2344, 0.5507], ["Be", 0.3294, 0.3002, 0.5716], ["O", 0.3087, 0.4513, 0.6977], ["O", 0.9496, 0.0034, 0.5767], ["Be", 0.084, 0.6313, 0.7816], ["O", 0.5784, 0.3972, 0.2512], ["O", 0.7356, 0.9991, 0.5682], ["Be", 0.8492, 0.0058, 0.7246], ["O", 0.8755, 0.0534, 0.7836], ["O", 0.3896, 0.7606, 0.8399], ["Be", 0.582, 0.6517, 0.8146], ["O", 0.3842, 0.2361, 0.3554], ["Be", 0.5482, 0.8565, 0.8407], ["O", 0.6251, 0.7081, 0.447], ["O", 0.7871, 0.4033, 0.3876], ["Be", 0.1639, 0.8466, 0.4278], ["O", 0.7971, 0.5547, 0.3103], ["Be", 0.3494, 0.1017, 0.665], ["O", 0.5021, 0.8633, 0.4149], ["Be", 0.4229, 0.5769, 0.5703], ["O", 0.7648, 0.9505, 0.4504], ["Be", 0.7539, 0.8254, 0.474], ["Be", 0.1126, 0.8712, 0.5957], ["Be", 0.3628, 0.1044, 0.3876], ["O", 0.1877, 0.1567, 0.2835], ["O", 0.3559, 0.9571, 0.8808], ["O", 0.6694, 0.2683, 0.2836], ["O", 0.5181, 0.7101, 0.6863], ["Be", 0.2217, 0.6731, 0.7128], ["Be", 0.8202, 0.9913, 0.6188], ["O", 0.1829, 0.2383, 0.5599], ["O", 0.8568, 0.5461, 0.6896], ["O", 0.9167, 0.127, 0.3743], ["Ti", 0.178, 0.895, 0.7593], ["O", 0.5548, 0.6966, 0.5518], ["Ti", 0.4257, 0.4113, 0.6656], ["Be", 0.0053, 0.3386, 0.4874], ["Be", 0.3511, 0.7377, 0.2998], ["Be", 0.3109, 0.8398, 0.8372], ["O", 0.0546, 0.3308, 0.6308], ["Be", 0.4585, 0.7897, 0.6619], ["Be", 0.216, 0.5272, 0.5012], ["O", 0.6503, 0.5691, 0.8138], ["O", 0.8148, 0.6498, 0.4201], ["Be", 0.6197, 0.8291, 0.4127], ["O", 0.9633, 0.8845, 0.3577], ["Be", 0.9377, 0.2579, 0.6765], ["O", 0.7775, 0.3928, 0.8593], ["Be", 0.7044, 0.4195, 0.2838], ["Be", 0.1077, 0.9941, 0.4483], ["Be", 0.7289, 0.2888, 0.4317], ["O", 0.4286, 0.6692, 0.3155], ["O", 0.5593, 0.5176, 0.7121], ["O", 0.1758, 0.7955, 0.624], ["Be", 0.7693, 0.6536, 0.2796], ["O", 0.2904, 0.8598, 0.4547], ["O", 0.882, 0.5803, 0.5089], ["Be", 0.5269, 0.2439, 0.2601], ["O", 0.8387, 0.082, 0.6751], ["Be", 0.9493, 0.7669, 0.3992], ["O", 0.2084, 0.9281, 0.2989], ["O", 0.7976, 0.2694, 0.6792], ["O", 0.1024, 0.7195, 0.7262], ["O", 0.9426, 0.1838, 0.5041], ["O", 0.5977, 0.482, 0.3848], ["O", 0.9004, 0.3219, 0.4436], ["O", 0.5943, 0.0412, 0.7326], ["O", 0.3589, 0.8181, 0.6965], ["Ti", 0.4881, 0.2942, 0.4857], ["Be", 0.5832, 0.7231, 0.3137], ["O", 0.7663, 0.8523, 0.7306], ["Be", 0.1053, 0.648, 0.3532], ["O", 0.2802, 0.5561, 0.56], ["Be", 0.6762, 0.7788, 0.6819], ["O", 0.036, 0.3357, 0.7263], ["O", 0.667, 0.3837, 0.7604], ["O", 0.0769, 0.9506, 0.7934], ["Be", 0.9278, 0.4273, 0.3994], ["O", 0.2794, 0.625, 0.4532], ["O", 0.1656, 0.3708, 0.473], ["O", 0.4414, 0.0344, 0.3567], ["O", 0.6825, 0.8438, 0.3501], ["Be", 0.9053, 0.1986, 0.7984], ["Be", 0.5332, 0.0065, 0.3932], ["Be", 0.454, 0.5837, 0.7263], ["O", 0.1021, 0.9854, 0.2177], ["O", 0.2411, 0.9815, 0.6977], ["Be", 0.275, 0.3852, 0.4319], ["O", 0.3451, 0.9279, 0.7823], ["O", 0.3807, 0.4212, 0.2951], ["O", 0.0056, 0.3316, 0.8292], ["O", 0.9556, 0.7799, 0.6094], ["Be", 0.6315, 0.5012, 0.7623], ["Ti", 0.1197, 0.4899, 0.5996], ["O", 0.4228, 0.4495, 0.5941], ["O", 0.0286, 0.835, 0.4592], ["O", 0.1759, 0.5684, 0.6665], ["Be", 0.3805, 0.0064, 0.2999], ["O", 0.2723, 0.4562, 0.3804], ["O", 0.6195, 0.5111, 0.4954], ["Be", 0.8593, 0.8355, 0.5826], ["Be", 0.4458, 0.9352, 0.7386], ["Be", 0.2023, 0.5295, 0.4058], ["Be", 0.159, 0.4204, 0.688], ["O", 0.1046, 0.7557, 0.2227], ["Be", 0.8847, 0.3658, 0.8265], ["O", 0.5463, 0.1824, 0.8232], ["O", 0.9804, 0.5417, 0.599], ["O", 0.1939, 0.0064, 0.5708], ["O", 0.6739, 0.1298, 0.4148], ["Be", 0.1095, 0.0761, 0.5524], ["Be", 0.7515, 0.5158, 0.3728], ["Be", 0.6367, 0.1167, 0.7942], ["Be", 0.8944, 0.7132, 0.484], ["Be", 0.3858, 0.9975, 0.4801], ["Be", 0.6324, 0.6498, 0.5153], ["Be", 0.6491, 0.3275, 0.8201], ["Be", 0.7607, 0.894, 0.7902], ["O", 0.4081, 0.0327, 0.6297], ["Ti", 0.8154, 0.3975, 0.7294], ["Ti", 0.832, 0.1289, 0.4336], ["O", 0.4307, 0.0088, 0.5367], ["O", 0.5037, 0.8632, 0.6095], ["Be", 0.4573, 0.3638, 0.3879], ["O", 0.0524, 0.4711, 0.5225], ["O", 0.4398, 0.5965, 0.7864], ["O", 0.6692, 0.3265, 0.4818], ["Be", 0.3519, 0.5136, 0.329], ["O", 0.3976, 0.1133, 0.2545], ["O", 0.8032, 0.7683, 0.5194], ["Be", 0.8731, 0.062, 0.5418], ["O", 0.9541, 0.4904, 0.7815], ["Be", 0.1215, 0.9085, 0.35], ["Be", 0.3402, 0.6393, 0.8029], ["Be", 0.0696, 0.4238, 0.7782], ["Be", 0.7163, 0.1172, 0.6948], ["Be", 0.3542, 0.0734, 0.5677], ["O", 0.2018, 0.5893, 0.771], ["O", 0.7887, 0.2375, 0.7865], ["Be", 0.4697, 0.9685, 0.588], ["Be", 0.9651, 0.5347, 0.5375], ["Be", 0.0259, 0.8349, 0.2237], ["Be", 0.7355, 0.4773, 0.4964], ["Be", 0.5237, 0.487, 0.2722], ["O", 0.367, 0.2383, 0.6621], ["Be", 0.2362, 0.0572, 0.2577], ["O", 0.202, 0.999, 0.4006], ["O", 0.9087, 0.0126, 0.2715], ["O", 0.0764, 0.7548, 0.3764], ["O", 0.7425, 0.8289, 0.6257], ["O", 0.1028, 0.0908, 0.4849], ["Be", 0.3097, 0.2674, 0.311], ["O", 0.2012, 0.6864, 0.3066], ["Be", 0.6199, 0.8431, 0.5815], ["H", 0.6806, 0.2271, 0.315], ["H", 0.4434, 0.907, 0.2354], ["H", 0.8437, 0.8245, 0.2328], ["H", 0.0602, 0.6622, 0.2125], ["H", 0.3617, 0.9219, 0.9148], ["H", 0.0367, 0.0079, 0.7942], ["H", 0.0802, 0.7528, 0.8539], ["H", 0.8053, 0.486, 0.8665]]}, "definitions": "The barrier for holes is the channel's valence edge less the insulator's, and that for electrons is the insulator's conduction edge less the channel's. By our own rule, the glass's valence edge passes over one filled level for every 20 anions, which in oxides usually puts it 0.2 to 0.7 eV under the highest, and with nitrogen can put it further. Its conduction edge passes over up to as many empty levels that are spread over fewer than ten atoms.", "run_times": ["r²SCAN and HSE06 on the channel in our DFT code, 2 runs (3 to 12 atoms): 24 to 45 s each on 16 vCPUs (AMD EPYC, Intel Xeon).", "melt, quench and vibrations of the glass with PET-MAD, 6 runs (143 atoms): 4,485 to 5,767 s each on 4 vCPUs (AMD EPYC).", "r²SCAN relaxation of the glass in our DFT code, 6 runs (143 atoms): 129 to 551 s each on 16 vCPUs (AMD EPYC, Intel Xeon).", "levels of the glass in our DFT code, once with HSE06 and twice with dielectric-dependent PBE0, 6 runs (143 atoms): 207 to 788 s each on 16 vCPUs (AMD EPYC, Intel Xeon).", "melt and quench of the film with PET-MAD, 16 runs (180 atoms): 1,360 to 6,644 s each on 4 vCPUs (AMD EPYC, Intel Xeon).", "relaxation of the sheet on the film with PET-MAD and D3, 16 runs (216 atoms): 603 to 1,295 s each on 4 vCPUs (AMD EPYC).", "r²SCAN+rVV10 relaxation of the stack in our DFT code, 16 runs (216 atoms): 62 to 134 s each on 16 vCPUs (AMD EPYC, Intel Xeon)."]}